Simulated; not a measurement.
{"formula": "CaYAu5Ga2", "space_group": "P4/mmm", "property": "Bader charges", "method": {"name": "r²SCAN, with Bader's analysis of the density", "program": "our DFT code", "known_error": "In our tests on over 100 crystals, our DFT code's and VASP's mean charges of an element differed by 0.01 e in the median, and by about 0.3 e at most, in perchlorates, where our DFT code's match a calculation with all the electrons."}, "notes": ["Sites are numbered by element in the order of the structure's list, and are given only where an element's atoms differ by 0.05 e or more.", "A Bader charge is not an oxidation state: in a salt it's usually smaller, and in an alloy it also counts how the atoms share the space.", "Our own script averages the atoms' charges, and gives any maximum of the density on a bond between two like atoms of a non-metal or metalloid to those atoms.", "Electrons between the atoms, as in an electride, count as an atom's unless the density has a maximum there.", "The values leave out spin–orbit coupling."], "structure": {"cell": {"a": 4.451, "c": 8.961}, "sites": [["Ca", "1a", 0, 0, 0], ["Y", "1b", 0, 0, 0.5], ["Au", "1c", 0.5, 0.5, 0], ["Au", "4i", 0, 0.5, 0.2294], ["Ga", "2h", 0.5, 0.5, 0.3656]], "relaxed_in": "r²SCAN", "starting_structure": "a calculated one from the Alexandria database"}, "values": {"mean_charges_e": {"Ca": 1.43, "Y": 1.83, "Au": -0.75, "Ga": 0.23}, "charges_of_unlike_sites_e": {"Au1": -0.54, "Au2": -0.8}, "mean_basin_volumes_Å3": {"Ca": 12.1, "Y": 16.7, "Au": 23.5, "Ga": 15.7}}, "ground_state": {"method": "r²SCAN", "program": "our DFT code", "energy_above_hull_meV_per_atom": 94, "magnetic_order": "none"}, "run_times": {"this_property": ["Our DFT code, r²SCAN single point with Bader charges (9 atoms, 486 k-points): 35 s on 4 vCPUs (Intel Xeon)."]}}